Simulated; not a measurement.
{"formula": "Ti2SbP", "space_group": "P6_3/mmc", "property": "Bader charges", "method": {"name": "r²SCAN, with Bader's analysis of the density", "program": "our DFT code", "known_error": "In our tests on over 100 crystals, our DFT code's and VASP's mean charges of an element differed by 0.01 e in the median, and by about 0.3 e at most, in perchlorates, where our DFT code's match a calculation with all the electrons."}, "notes": ["A Bader charge is not an oxidation state: in a salt it's usually smaller, and in an alloy it also counts how the atoms share the space.", "Our own script averages the atoms' charges, and gives any maximum of the density on a bond between two like atoms of a non-metal or metalloid to those atoms.", "Electrons between the atoms, as in an electride, count as an atom's unless the density has a maximum there.", "The values leave out spin–orbit coupling."], "structure": {"cell": {"a": 3.64, "c": 12.565}, "sites": [["Ti", "4f", "1/3", "2/3", 0.6006], ["Sb", "2c", "1/3", "2/3", 0.25], ["P", "2a", 0, 0, 0]], "relaxed_in": "r²SCAN", "starting_structure": "a calculated one from the Materials Project"}, "values": {"mean_charges_e": {"Ti": 1.4, "Sb": -1.06, "P": -1.75}, "mean_basin_volumes_Å3": {"Ti": 10.5, "Sb": 28.8, "P": 22.3}}, "ground_state": {"method": "r²SCAN", "program": "our DFT code", "energy_above_hull_meV_per_atom": 0, "magnetic_order": "none"}, "run_times": {"this_property": ["Our DFT code, r²SCAN single point with Bader charges (8 atoms, 784 k-points): 9 s on 4 vCPUs (AMD EPYC)."]}}